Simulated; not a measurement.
{"formula": "Sn5S2I6", "space_group": "C2/m", "property": "electric field gradients and quadrupole couplings", "method": {"name": "r²SCAN+rVV10", "program": "dft", "known_error": "In our tests on 74 crystals, 83 quadrupole couplings of various elements lay typically 10% from the measured ones, and within 25% four times in five, though small ones can be far off."}, "notes": ["The gradients are for atoms at rest. Vzz is the tensor's principal value of largest size. A coupling is the size of eQVzz/h, for the isotope's tabulated quadrupole moment Q (Stone, IAEA, INDC(NDS)-0833, 2021). A site's number counts its element's sites in the structure's order.", "Spin–orbit coupling is left out, which can move the gradients at and beside Sn and I. In our tests it moved some heavy elements' by next to nothing, and Bi's in Bi₂Se₃ by over half.", "The remaining notes are on the crystal's structure and ground state.", "The gap in r²SCAN+rVV10 is typically 20 to 30% too narrow, by our tests.", "With spin–orbit coupling a gap in r²SCAN+rVV10 is usually too narrow, so it needn't be nearer the real one than the gap without."], "caution": "Some of these results are doubtful; see the notes after them.", "structure": {"cell": {"a": 14.187, "b": 4.384, "c": 14.384, "beta": 97.79}, "sites": [["Sn", "2a", 0, 0, 0], ["Sn", "4i", 0.1286, 0, 0.4712], ["Sn", "4i", 0.2232, 0, 0.759], ["S", "4i", 0.2836, 0, 0.5925], ["I", "4i", 0.1149, 0, 0.2069], ["I", "4i", 0.3639, 0, 0.0626], ["I", "4i", 0.4201, 0, 0.3537]], "relaxed_in": "r²SCAN+rVV10", "starting_structure": "a guess, made by putting other elements into another crystal's structure, and relaxing or resizing it with learned potentials"}, "values": {"sites": {"Sn1": {"Vzz_1e21_V_per_m2": 6.56, "asymmetry": 0.06}, "Sn2": {"Vzz_1e21_V_per_m2": -15.4, "asymmetry": 0.37}, "Sn3": {"Vzz_1e21_V_per_m2": -10.7, "asymmetry": 0.03}, "S": {"Vzz_1e21_V_per_m2": 1.91, "asymmetry": 0.34, "isotope": "33S", "quadrupole_coupling_size_MHz": 3.21, "highest_NQR_line_MHz": 1.63}, "I1": {"Vzz_1e21_V_per_m2": -16.8, "asymmetry": 0.96, "Vzz_axis": "at 73° to its shortest bond (to Sn)", "isotope": "127I", "quadrupole_coupling_size_MHz": 280, "highest_NQR_line_MHz": 74.5}, "I2": {"Vzz_1e21_V_per_m2": -25.2, "asymmetry": 0.2, "Vzz_axis": "at 84° to its shortest bond (to Sn)", "isotope": "127I", "quadrupole_coupling_size_MHz": 419, "highest_NQR_line_MHz": 125}, "I3": {"Vzz_1e21_V_per_m2": -17.3, "asymmetry": 0.17, "Vzz_axis": "at 81° to its shortest bond (to Sn)", "isotope": "127I", "quadrupole_coupling_size_MHz": 287, "highest_NQR_line_MHz": 85.7}}}, "ground_state": {"method": "r²SCAN+rVV10", "program": "dft", "energy_above_hull_meV_per_atom": 4, "magnetic_order": "none"}, "notes_on_the_results": {"notes": ["By Löwdin's projections, I1's p orbital along the axis of Vzz holds 1.82 electrons, and the two across it 1.69 each on average; I2's p orbital along the axis of Vzz holds 1.91 electrons, and the two across it 1.69 each on average; I3's p orbital along the axis of Vzz holds 1.84 electrons, and the two across it 1.71 each on average. These counts move charge from anions to cations, so they compare only between sites with like neighbours, and to about 0.03 electron. In our tests such counts followed large changes of a gradient, but not always those of about 10%.", "Where the asymmetry is near 1, Vzz's sign and axis say little."]}, "run_times": {"this_property": ["r²SCAN+rVV10 single point with electric field gradients (13 atoms, 96 k-points): 18 s on 16 vCPUs (Intel Xeon).", "r²SCAN+rVV10 single point (13 atoms, 96 k-points): 28 s on 16 vCPUs (Intel Xeon).", "Together these used 12 vCPU-minutes."]}}